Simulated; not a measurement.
{"formula": "Cu4Zn5Ga", "space_group": "C2/m", "property": "orbital make-up of the electronic states", "method": {"name": "r²SCAN, with Löwdin's projections of the states", "program": "our DFT code", "known_error": "In our tests on 61 crystals, our DFT code and VASP agreed within 0.05 eV on a centre and 1 point on a share nine times in ten, but another choice of orbitals often changes a share by 10 to 60% of itself, and typically moves a centre by 0.1 eV, or by 0.3 for an early metal's d and 0.7 for a metal's p."}, "notes": ["Our DFT code projects the states on free atoms' orbitals, made orthogonal by Löwdin's method, and our own script averages over energy, so counts and shares are approximate.", "A shell's centre is the mean energy of the middle 80% of its filled states, over all its element's atoms, and its marks are the means around their 10% and 90% points. Its count includes its share of the bonds, so a formally empty shell has one too.", "In our tests against measurement (in arXiv:1505.05245 and arXiv:2007.11150), r²SCAN put the d states of Zn and Cd 1.6 to 3.2 eV too high.", "Energies are from the Fermi level, and states are counted down to −12 eV, or −17 for Zn 3d, Ga 4s and Ga 4p. A shell may have gaps between its marks, so its centre is a mean and needn't be a level. Weight in a distant band can pull a mark far out, and the centre too.", "Densities of states are of both spins, and are converged to about 5%, except beside narrow peaks and in dips. Those at the Fermi level are averaged over about 0.1 eV, so beside a steep edge they take in its tail."], "caution": "Some of these results are doubtful; see the notes after them.", "structure": {"cell": {"a": 12.787, "b": 3.94, "c": 6.247, "beta": 119.4}, "sites": [["Cu", "4i", 0.177, 0, 0.4295], ["Cu", "4i", 0.4771, 0, 0.7162], ["Zn", "2a", 0, 0, 0], ["Zn", "4i", 0.3197, 0, 0.2633], ["Zn", "4i", 0.3332, 0, 0.8752], ["Ga", "2c", 0, 0, 0.5]], "relaxed_in": "r²SCAN", "starting_structure": "a calculated one from the Alexandria database"}, "values": {"filled_shells": {"Cu 3d": {"electrons_per_atom": 9.8, "centre_eV": -3.59, "lower_mark_eV": -4.8, "upper_mark_eV": -2.6}, "Zn 3d": {"electrons_per_atom": 10.0, "centre_eV": -7.67, "lower_mark_eV": -8.1, "upper_mark_eV": -7.1}, "Ga 4s": {"electrons_per_atom": 1.5, "centre_eV": -6.86, "lower_mark_eV": -10.0, "upper_mark_eV": -1.6}, "Ga 4p": {"electrons_per_atom": 3.1, "centre_eV": -3.93, "lower_mark_eV": -8.0, "upper_mark_eV": -0.7}}, "states_at_the_fermi_level_per_eV_per_atom": 0.27, "mean_states_per_eV_per_atom_in_ranges_from_the_fermi_level": {"−1.5 to 0 eV": 0.3, "−0.3 to 0 eV": 0.25, "0 to 0.3 eV": 0.26, "0 to 1.5 eV": 0.23}, "shares_at_the_fermi_level_percent": {"Ga 4p": 18, "Cu 3d": 12, "Ga 4s": 3, "Zn 3d": 1, "the rest": 66}, "states_at_the_fermi_level_per_eV_per_atom_of_its_element": {"Cu 3d": 0.078, "Zn 3d": 0.006, "Ga 4s": 0.078, "Ga 4p": 0.48}}, "ground_state": {"method": "r²SCAN", "program": "our DFT code", "energy_above_hull_meV_per_atom": 68, "magnetic_order": "none"}, "notes_on_the_results": {"notes": ["Within 1.5 eV of the Fermi level the density of states, per eV and atom and averaged over about 0.1 eV, is highest (0.40) at the lower end of that range. Within 1.5 eV of the Fermi level it is lowest (0.19) at +1.25 eV.", "The rest of the states lies in shells that aren't named, such as most elements' outer s, or in no orbital, as between the atoms. At the Fermi level it is so large that the named shells are a poor description. Most metals' empty p shells aren't projected on, so their neighbours' counts and shares take in part of that weight."]}, "run_times": {"this_property": ["Our DFT code, r²SCAN single point with density of states (10 atoms, 700 k-points, 3,888-point k-mesh for the density of states): 65 s on 16 vCPUs (AMD EPYC)."]}}